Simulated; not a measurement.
{"formula": "Ca2Mg(BO3)2", "space_group": "R-3m", "property": "band gap", "method": {"name": "HSE06, without phonons or spin–orbit coupling, but for the values that name the coupling", "program": "dft", "known_error": "In our tests on crystals other than halides to which it gave 4 to 6 eV, HSE06 missed 14 measured band gaps by 0.4 eV on average, nearly always too narrow, and 28 edges of absorption by as much, either way."}, "caution": "The crystal's structure or ground state is in some doubt; see the notes after the results.", "structure": {"cell": {"a": 5.052, "c": 15.736}, "sites": [["Ca", "6c", 0, 0, 0.2125], ["Mg", "3a", 0, 0, 0], ["B", "6c", 0, 0, 0.4172], ["O", "18h", 0.1567, 0.8433, 0.5819]], "relaxed_in": "r²SCAN", "starting_structure": "a calculated one from the Open Quantum Materials Database"}, "values": {"band_gap_eV": 5.76, "gap_type": "direct", "valence_top_at": "Γ", "conduction_bottom_at": "Γ", "least_direct_gap_eV": 5.76, "band_gap_with_spin_orbit_eV": 5.76}, "ground_state": {"method": "r²SCAN", "program": "dft", "energy_above_hull_meV_per_atom": 55, "band_gap_eV": 4.75, "magnetic_order": "none"}, "notes_on_the_results": {"notes": ["Spin–orbit coupling doesn't change the gap in r²SCAN on this structure, and so is taken not to change HSE06's.", "The remaining notes are on the crystal's structure and ground state.", "Another structure of this formula, one from OQMD in space group C2/m, lies 48 meV per atom below the crystal."]}, "run_times": {"this_property": ["HSE06 single point (11 atoms, 4×4×4 k-mesh): 6 s on 16 vCPUs (AMD EPYC).", "r²SCAN+SOC single point with band energies (11 atoms, 108 k-points, with a search for the band edges over many further k-points): 7 s on 16 vCPUs (AMD EPYC).", "Together these used 3.5 vCPU-minutes.", "Of these, the runs added for a study of the band edges with spin–orbit coupling (methods run: r²SCAN+SOC) used 1.9 vCPU-minutes.", "A calculation may also rest on runs that weren't added for it."]}}